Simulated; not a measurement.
{"formula": "Bi4Ir2O11", "space_group": "P-1", "property": "electronic permittivity and Born charges", "method": {"name": "HSE06 perturbation theory, with the ions held, on the structure from r²SCAN, in its magnetic order", "program": "dft", "known_error": "In our tests of HSE06 on 15 magnetic insulators, beside four in which it gave no value or didn't finish, the electronic permittivity was typically 6% from the measured one, and no crystal's mean error was much over 10%, except in two compounds of Eu, whose values were 20 and 51% too high, but no tested crystal had a moment on a 4d or 5d metal."}, "notes": ["The indices and the reflectance, at normal incidence, hold well below the gap and above the vibrations, and the polarisability is by Clausius and Mossotti's relation. A single permittivity is a mean over directions, and the single index and the reflectance follow from the mean electronic permittivity. The principal indices are listed lowest first, and the birefringence is their spread.", "Tensors have x along a and y in the plane of a and b, and a Born tensor is that of the atom at its site's listed position, with a row for each direction of the field. An element's sites are numbered in the structure's order.", "The structure's stability wasn't tested in HSE06.", "The remaining notes are on the crystal's structure and ground state.", "The magnetic orders were compared without spin–orbit coupling, which is strong on Ir, and can change which is lowest.", "r²SCAN can choose the wrong magnetic order, or give one to a crystal that really has none."], "caution": "Some of these results are doubtful; see the notes after them.", "structure": {"cell": {"a": 6.568, "b": 7.546, "c": 9.722, "alpha": 79.07, "beta": 88.2, "gamma": 89.99}, "sites": [["Bi", "2i", 0.0145, 0.0482, 0.3258], ["Bi", "2i", 0.1065, 0.5465, 0.3328], ["Bi", "2i", 0.2476, 0.3691, 0.0233], ["Bi", "2i", 0.2502, 0.8706, 0.0231], ["Ir", "2i", 0.4339, 0.2021, 0.69], ["Ir", "2i", 0.4365, 0.6993, 0.6923], ["O", "2i", 0.0398, 0.1009, 0.102], ["O", "2i", 0.0806, 0.6009, 0.1091], ["O", "2i", 0.1387, 0.2386, 0.6663], ["O", "2i", 0.1416, 0.6697, 0.6749], ["O", "2i", 0.267, 0.2801, 0.2622], ["O", "2i", 0.269, 0.8413, 0.2668], ["O", "2i", 0.3393, 0.9492, 0.6969], ["O", "2i", 0.3931, 0.1551, 0.889], ["O", "2i", 0.4045, 0.6505, 0.8951], ["O", "2i", 0.4738, 0.5533, 0.2913], ["O", "2i", 0.5003, 0.7521, 0.5014]], "relaxed_in": "r²SCAN", "starting_structure": "a guess, made by putting other elements into another crystal's structure, and relaxing or resizing it with learned potentials"}, "values": {"electronic_permittivity": 10.0, "refractive_index": 3.17, "principal_refractive_indices": [2.828, 2.885, 3.709], "birefringence": 0.881, "reflectance_below_the_gap": 0.27, "electronic_polarisability_Å3_per_formula_unit": 42.4, "electronic_permittivity_tensor": [[8.07, 0.08, -0.58], [0.08, 8.33, -0.24], [-0.58, -0.24, 13.7]], "born_charges_e": [{"site": "Bi1", "mean": 4.84, "tensor": [[5.34, -0.1, -0.61], [0.06, 5.18, -0.09], [-1.24, 0.26, 4.0]]}, {"site": "Bi2", "mean": 4.95, "tensor": [[6.06, 0.06, -0.64], [-0.06, 4.87, 0.01], [-0.42, -0.26, 3.92]]}, {"site": "Bi3", "mean": 5.53, "tensor": [[4.9, 0.14, -0.56], [0.04, 5.02, 0.24], [0.17, 0.2, 6.67]]}, {"site": "Bi4", "mean": 5.53, "tensor": [[4.94, -0.13, -0.25], [-0.08, 4.95, -0.27], [0.59, -0.18, 6.71]]}, {"site": "Ir1", "mean": 6.93, "tensor": [[5.49, 1.37, 0.13], [1.87, 4.86, -0.1], [0.26, -0.76, 10.43]]}, {"site": "Ir2", "mean": 6.52, "tensor": [[5.16, -1.32, 0.14], [-1.75, 4.85, -0.13], [-0.32, 0.4, 9.55]]}, {"site": "O1", "mean": -3.51, "tensor": [[-3.57, -0.04, 0.01], [-0.05, -2.62, 0.04], [-0.12, -0.07, -4.34]]}, {"site": "O2", "mean": -3.41, "tensor": [[-2.89, -0.06, 0.24], [-0.11, -3.27, 0], [0.09, 0.1, -4.06]]}, {"site": "O3", "mean": -2.89, "tensor": [[-4.81, 0.45, -0.59], [0.54, -2.59, 0.11], [0.44, -0.05, -1.26]]}, {"site": "O4", "mean": -2.78, "tensor": [[-4.81, -0.38, -0.63], [-0.55, -2.52, -0.09], [1.17, 0.08, -1.01]]}, {"site": "O5", "mean": -3.09, "tensor": [[-3.58, -0.29, 0.17], [-0.5, -2.04, -0.02], [-1.27, 0, -3.65]]}, {"site": "O6", "mean": -3.2, "tensor": [[-3.72, 0.25, 0.33], [0.45, -2.05, 0.14], [-1.25, 0.06, -3.84]]}, {"site": "O7", "mean": -2.56, "tensor": [[-1.66, 0.02, -0.02], [-0.03, -4.63, 0.07], [0.81, -0.29, -1.39]]}, {"site": "O8", "mean": -3.84, "tensor": [[-2.06, 0.01, 0.7], [0.01, -2.36, 0.05], [0.36, 0.02, -7.08]]}, {"site": "O9", "mean": -3.72, "tensor": [[-2.3, 0.07, 0.55], [0.14, -2.25, -0.14], [0.14, -0.01, -6.6]]}, {"site": "O10", "mean": -2.68, "tensor": [[-1.6, -0.03, 0.53], [0.11, -4.69, -0.01], [-0.2, 0.39, -1.76]]}, {"site": "O11", "mean": -2.63, "tensor": [[-0.9, -0.01, 0.51], [-0.07, -0.7, 0.21], [0.8, 0.11, -6.28]]}]}, "ground_state": {"method": "r²SCAN", "program": "dft", "energy_above_hull_meV_per_atom": 17, "magnetic_order": "antiferromagnetic", "kind_of_order_is_decided_in_this_method": false}, "notes_on_the_results": {"notes": ["Where the gap without exact exchange is narrow or closed, as it is here, HSE06's electronic permittivity can be far off. In our test on PbS, as HSE06 relaxed it, it was 24% too low.", "Spin–orbit coupling closes the gap in r²SCAN, so these values, which leave it out, may be far off.", "The remaining notes are on the crystal's structure and ground state.", "The magnetic order is undecided, since the lowest states are too close to rank with confidence.", "Without a U, the gap in r²SCAN of a compound with moments on an open d shell can be several times too narrow.", "Spin–orbit coupling takes the ground state's largest spin moment from 0.41 to 0.27 μB."]}, "run_times": {"this_property": ["HSE06 single point (68 atoms, 12 k-points, spin-polarised): 7.6 min on 16 vCPUs (Intel Xeon).", "HSE06 DFPT permittivity and Born charges with their ground state (68 atoms, 12 k-points, further k-points of its own for the field's response, spin-polarised): 3.1 h on 32 vCPUs (Intel Xeon).", "Together these used 101 vCPU-hours."]}}